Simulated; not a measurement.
{"formula": "Mg3HgSe4", "space_group": "P-43m", "property": "point defect", "of": {"defect": "Li on Mg's site"}, "method": {"name": "HSE06 supercell at one k-point, with the atoms held where r²SCAN+rVV10 left them after a search in PBEsol, and corrected for its size", "program": "VASP 6.6.1, with our DFT code for the band gap and the permittivities, and pydefect 0.10.1 for the correction", "known_error": "Only two deep acceptors' levels were checked, which were 0.06 and 0.13 eV deeper than measured; it binds localised holes less deeply than our study in r²SCAN, by up to 2 eV in the widest gaps."}, "notes": ["Charges from +1 to −1 were calculated, in a supercell of 48 atoms whose images lie 10.4 Å apart. There, at one mean-value k-point, away from Γ, VASP relaxed eight defect structures with PBEsol, and then, with r²SCAN+rVV10, the best at each charge that the defect held. A relaxation stops, often at its first step in the second functional, once it is predicted to gain under 4 meV more in the first or 8 meV in the second, and that gain is counted. One that runs out of steps may have up to 50 meV left. The size correction (after Kumagai and Oba) uses a static permittivity of 9.2.", "This Li has no valence electron left to give once the defect's charge is −1, so at +1 the further holes are on the host's atoms. Only the nearest neighbours are listed, so longer bonds may be left out.", "The remaining notes are on the crystal's structure and ground state.", "The gap in r²SCAN+rVV10 is typically 20 to 30% too narrow, by our tests.", "With spin–orbit coupling a gap in r²SCAN+rVV10 is usually too narrow, so it needn't be nearer the real one than the gap without."], "caution": "Some of these results are doubtful; see the notes after them.", "values": {"host_band_gap_eV": 2.33, "stable_charges": [1, -1], "transition_levels": [{"charges": "+1/-1", "above_valence_band_eV": 0.7, "below_conduction_band_eV": 1.63}]}, "structure": {"cell": {"a": 5.979}, "sites": [["Mg", "3c", 0, 0.5, 0.5], ["Hg", "1a", 0, 0, 0], ["Se", "4e", 0.2575, 0.2575, 0.2575]], "relaxed_in": "r²SCAN+rVV10", "starting_structure": "a calculated one, made by putting other elements into a structure from the Materials Project or the Crystallography Open Database and relaxing it with the learned potential PET-OMat"}, "ground_state": {"method": "r²SCAN+rVV10", "program": "our DFT code", "energy_above_hull_meV_per_atom": 31, "magnetic_order": "none"}, "notes_on_the_results": {"notes": ["VASP then ran HSE06 on three of the defect's structures and on the perfect cell, with the atoms held. Those are the states that were stable in r²SCAN or might become so, and the hybrid hasn't tested any other charge. The valence-band top is the perfect cell's highest level, moved by r²SCAN's step from its k-point to the true top, and the gap of 2.3 eV is HSE06's by our DFT code. These values leave out spin–orbit coupling, which narrows the ground state's gap by 0.12 eV.", "As the Fermi level rises through the gap, the defect's charge goes from +1 to −1. (+1/−1) lies 0.70 eV above the valence-band top and 1.63 eV below the conduction-band bottom. It takes more than one electron at once (negative U), and there the charge 0 lies 0.41 eV higher.", "Counting from the valence-band top, the study from r²SCAN+rVV10's energies, in the same gap, has (+1/0) unsettled at 0.42 eV; (0/−1) at 0.64 eV. That study's energy at a charge of 0 isn't plain r²SCAN's, whose self-interaction tends to spread a carrier. The trapped hole's energy is taken from its orbital, as calculated in the same structure without that carrier.", "At a charge of −1, it has 4 Se at 2.51 Å, where Mg had 4 Se at 2.56 Å. At a charge of +1, it has 4 Se at 2.40 to 2.56 Å, where Mg had 4 Se at 2.56 Å, and lies 0.5 Å off the site, and 2 Se atoms have moved 0.8 to 0.9 Å off their sites, and two Se have formed a bond of 2.44 Å.", "With self-interaction taken out, the study in r²SCAN traps a hole 0.64 eV from the valence-band top, at a charge of 0. Methods can differ by half an eV or more on such a carrier, even on one structure.", "Another form of this crystal is 1 meV per atom lower, so this one may be unstable to a distortion that this supercell can't hold."]}, "run_times": {"this_property": ["Our DFT code, r²SCAN single point, 2 runs (8 atoms): 7 s (54 k-points) and 8 s (256 k-points) on 4 vCPUs.", "Our DFT code, r²SCAN single point with band energies, 2 runs (8 atoms, 54 k-points): 6 s (bands at 2 k-points) and 9 s (bands at 19 k-points) on 4 vCPUs.", "Our DFT code, HSE06 single point (8 atoms, 54 k-points): 16 s on 16 vCPUs (AMD EPYC).", "Our DFT code, r²SCAN single point with band energies (8 atoms, 5×5×5 k-mesh, bands at 4 k-points): 8 s on 4 vCPUs (Intel Xeon 6975P-C).", "Our DFT code, r²SCAN DFPT Γ-point phonons, permittivity and Born charges with their ground state (8 atoms, 5×5×5 k-mesh, further k-points of its own for the field's response): 93 s on 4 vCPUs (Intel Xeon 6975P-C).", "pydefect, finite-size charge corrections, 12 runs: 2 to 3 s each on 4 vCPUs, summing to 28 s.", "Its runs, timed or not, include those on the perfect crystal, and the semilocal search for the defect's structures."]}}